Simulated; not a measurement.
{"formula": "KSr(CO3)F", "space_group": "P-6m2", "property": "Seebeck coefficient against doping and temperature", "of": {"carriers": "holes"}, "method": {"name": "Boltzmann equation at a constant relaxation time, on HSE06's bands with spin–orbit coupling, as our own script fitted them to its levels and r²SCAN's", "program": "The DFT code and BoltzTraP2 26.3.1", "known_error": "In our only tests with gaps over 1 eV in r²SCAN, on three oxides and TiCoSb, whose gaps reach 2.2 eV, it fell short of all 14 measured coefficients, typically by a third."}, "notes": ["BoltzTraP2 interpolated the bands from 60 k-points that symmetry leaves distinct, and misses further points near the edges by about 1 meV.", "Each mass is that of one parabolic band with as many holes and the same conductivity or Seebeck coefficient.", "While one sign of carrier conducts, the coefficient depends on how the relaxation time changes with energy, and not on its length. The second set of values has scattering in proportion to the density of states, which in doped crystals missed measurements by more, nearly always falling short, and sometimes had the wrong sign.", "The highest power factor is sought among the dopings of 10¹⁷ to 10²¹ per cm³ that give the coefficient the carriers' own sign, and leave the Fermi level within 0.5 eV of the gap.", "Doping only moves the Fermi level in the static crystal's bands, which is crude at 10²¹ per cm³. Phonon drag and polarons are left out, and whether the crystal can be so doped or so heated isn't calculated.", "The remaining notes are on the crystal's structure and ground state.", "The gap in r²SCAN is typically 20 to 30% too narrow, by our tests."], "caution": "Some of these results are doubtful; see the notes after them.", "values": {"net_doping_per_cm3": [1e+18, 1e+19, 1e+20, 1e+21], "seebeck_coefficient_microvolt_per_K": {"300 K": [662, 464, 266, 79], "600 K": [721, 522, 324, 129], "900 K": [753, 554, 356, 158]}, "seebeck_coefficient_with_scattering_by_density_of_states_microvolt_per_K": {"300 K": [652, 454, 256, 69], "600 K": [706, 508, 309, 111], "900 K": [734, 535, 337, 136]}, "seebeck_coefficient_by_axis_microvolt_per_K": {"a": {"300 K": [662, 464, 266, 79], "600 K": [721, 522, 324, 129], "900 K": [753, 554, 356, 158]}, "c": {"300 K": [573, 375, 177, 19], "600 K": [649, 451, 254, 94], "900 K": [752, 554, 361, 224]}}, "conductivity_over_relaxation_time_1e18_per_ohm_m_s": {"300 K": [0.014, 0.14, 1.3, 12], "600 K": [0.012, 0.12, 1.2, 11], "900 K": [0.011, 0.11, 1.1, 10]}, "conductivity_over_relaxation_time_by_axis_1e18_per_ohm_m_s": {"a": {"300 K": [0.02, 0.2, 2.0, 19], "600 K": [0.018, 0.18, 1.8, 17], "900 K": [0.016, 0.16, 1.6, 15]}, "c": {"300 K": [2.9e-06, 2.8e-05, 0.00024, 0.00078], "600 K": [1.3e-06, 1.3e-05, 0.00012, 0.00067], "900 K": [9.7e-07, 9.6e-06, 9.3e-05, 0.00074]}}, "fermi_level_below_the_valence_band_top_eV": {"300 K": [-0.15, -0.09, -0.02, 0.08], "600 K": [-0.33, -0.21, -0.09, 0.07], "900 K": [-0.54, -0.36, -0.18, 0.04]}, "conductivity_mass_in_electron_masses": {"300 K": [2.1, 2.1, 2.1, 2.3], "600 K": [2.3, 2.3, 2.3, 2.5], "900 K": [2.6, 2.6, 2.6, 2.8]}, "seebeck_mass_in_electron_masses": {"300 K": [3.7, 3.7, 3.6, 2.7], "600 K": [2.9, 2.9, 2.9, 2.5], "900 K": [2.5, 2.5, 2.5, 2.2]}, "highest_power_factor_over_relaxation_time_1e10_W_per_m_K2_s": {"300 K": 12, "600 K": 21, "900 K": 26}, "doping_at_that_power_factor_per_cm3": {"300 K": 3e+20, "600 K": 6e+20, "900 K": 7e+20}, "seebeck_coefficient_at_that_power_factor_microvolt_per_K": {"300 K": 171, "600 K": 176, "900 K": 184}, "gap_of_these_bands_eV": 5.91}, "structure": {"cell": {"a": 5.247, "c": 4.71}, "sites": [["K", "1a", 0, 0, 0], ["Sr", "1d", "1/3", "2/3", 0.5], ["C", "1f", "2/3", "1/3", 0.5], ["O", "3k", 0.8086, 0.1914, 0.5], ["F", "1c", "1/3", "2/3", 0]], "relaxed_in": "r²SCAN", "starting_structure": "a measured one from the Crystallography Open Database"}, "ground_state": {"method": "r²SCAN", "program": "dft", "energy_above_hull_meV_per_atom": 8, "magnetic_order": "none"}, "notes_on_the_results": {"notes": ["The bands are r²SCAN's, corrected by a fit to HSE06's own levels at 60 k-points. Near the edges the fit misses a point that is left out of it by about 1 meV, on average.", "The bands have a gap of 5.91 eV, against a gap of 4.72 eV in r²SCAN with spin–orbit coupling.", "Within 0.3 eV of their top, the valence bands have maxima at A (one valley). Valleys with a barrier of under 15 meV between them count as one.", "The values without an axis are for grains of all orientations side by side. It can conduct under 5% as well along c as it does at best, so the coefficient there is of little use."]}, "run_times": {"this_property": ["r²SCAN+SOC single point with band energies, 2 runs (7 atoms, 5×5×5 k-mesh): 8 s (bands at 40 k-points) and 10 s (bands at 52 k-points) on 16 vCPUs (AMD EPYC).", "r²SCAN+SOC single point with band energies (7 atoms, 5×5×5 k-mesh, bands at 12 k-points): 11 s on 4 vCPUs (AMD EPYC).", "Gaussian-process model of a hybrid's correction to the bands, 3 runs: 1 to 2 s each on 4 vCPUs (AMD EPYC), summing to 4 s.", "HSE06+SOC single point with band energies, 2 runs (7 atoms, 4×4×4 k-mesh, light settings): 1.8 min (bands at 28 k-points) and 1.8 min (bands at 20 k-points) on 16 vCPUs (AMD EPYC).", "BoltzTraP2, band interpolation and Boltzmann transport (7 atoms, 4 bands, 60 irreducible k-points): 4 s on 4 vCPUs (AMD EPYC).", "BoltzTraP2, band interpolation and search for valleys (7 atoms, 4 bands, 60 irreducible k-points): 2 s on 4 vCPUs (AMD EPYC).", "Together these used 64 vCPU-minutes."]}}